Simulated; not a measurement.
{"formula": "La3FeSn3", "space_group": "C2/m", "property": "magnetic ground state among collinear orders", "method": {"name": "r²SCAN", "program": "dft", "known_error": "On metals of V to Ni other than oxides and halides in our tests, it told rightly whether a magnet has a net moment or is an antiferromagnet in 82 of 96, made strong magnets' net moments 14% too large on average, and gave moments to 13 of 22 that have no magnetic order. Its competing phases and elements may have used any of our builds. Put on one zero, their energies agreed within 0.13 meV per atom in nine of ten, but about one magnetic run in fifty ended in another state."}, "notes": ["The moments are spins alone, and a site's is that within a sphere whose radius is about 0.4 of its atom's shortest bond.", "A label such as La1 counts that element's sites, in the structure's order.", "The values with spin–orbit coupling rest on a further run, with no atom moved and the spins started along c. All the others leave it out.", "r²SCAN puts the magnetic metals Cr, Fe and Co too low in energy beside many of their compounds, so one that has been made can seem unstable, most of all where that element is among its competing phases.", "Plain r²SCAN's moments in the antiferromagnetic metals that we tested were about right where the measured ones are large, but 1 to 2 μB too high where those are about 2 μB or less. Plain r²SCAN also gives moments, small or large, to many metals that have no magnetic order."], "caution": "Some of these results are doubtful; see the notes after them.", "structure": {"cell": {"a": 11.874, "b": 4.734, "c": 15.471, "beta": 110.44}, "sites": [["La", "4i", 0.0235, 0, 0.3838], ["La", "4i", 0.0945, 0, 0.9179], ["La", "4i", 0.2465, 0, 0.2291], ["Fe", "4i", 0.2582, 0, 0.5926], ["Sn", "4i", 0.3526, 0, 0.4538], ["Sn", "4i", 0.375, 0, 0.9262], ["Sn", "4i", 0.4535, 0, 0.7567]], "relaxed_in": "r²SCAN", "starting_structure": "a guess, made by putting other elements into a known structure and scaling its cell"}, "values": {"magnetic_order": "antiferromagnetic", "kind_of_order_is_decided_in_this_method": true, "net_moment_μB_per_formula_unit": 0.0, "site_moments_μB": {"La1": [0.05, -0.05], "La2": [0.05, -0.05], "La3": [0.15, -0.15], "Fe": [2.99, -2.99]}, "with_spin_orbit": {"sizes_of_spin_moments_μB": {"Fe": 3.0}}, "without_it_on_the_same_k_points": {"sizes_of_spin_moments_μB": {"Fe": 3.0}}, "list_of_orders": [{"order": "the ground state's order (spins opposed in all of the Fe–Fe pairs at 3.84 Å, all at 5.79 Å and all at 11.75 Å)", "energy_meV_per_magnetic_atom": -64}, {"order": "spins opposed in half of the Fe–Fe pairs at 3.84 Å, all at 5.79 Å and all at 11.75 Å", "energy_meV_per_magnetic_atom": -53}, {"order": "spins opposed in half of the Fe–Fe pairs at 3.84 Å, all at 5.79 Å and none at 11.75 Å", "energy_meV_per_magnetic_atom": -52}, {"order": "spins opposed in half of the Fe–Fe pairs at 3.84 Å, none at 5.79 Å and none at 11.75 Å", "energy_meV_per_magnetic_atom": -52}, {"order": "parallel spins", "energy_meV_per_magnetic_atom": 0}]}, "ground_state": {"method": "r²SCAN", "program": "dft", "energy_above_hull_meV_per_atom": 105}, "notes_on_the_results": {"notes": ["By their coarse meshes of k-points, the list's energies can be several meV off.", "Spins are opposed in all of the Fe–Fe pairs at 3.67 Å and in none at 4.73 Å. The spins form alternating (001) layers, 2.7 to 11.8 Å apart.", "This is the lowest state found from 15 collinear starts. The list's distances and energies, per Fe, are from rougher runs with fewer k-points, on the structure relaxed from parallel spins. With the two compared states relaxed and with the full k-points, this state lies 82 meV per Fe below parallel spins. The list leaves out further states, from −46 up."]}}